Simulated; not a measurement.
{"series": "W adatoms at steps of Ir", "what_changes": "the step", "about": "These values are gathered from the members' own records, and the series may have further members that aren't given here. A pair of members is compared in the methods that have both. The methods disagree on it if two put it in opposite orders, each by more than any stated margin, and it's otherwise too close to tell if one is within that margin. Signs are counted likewise. A percentage is null where the mean size is within the margin. Agreement between methods doesn't show that they're right.", "quantities": [{"quantity": "barrier for hopping along the step's foot, in eV", "methods_and_checks": ["Plane-wave PAW in the DFT code. Sites and paths were searched on a learned potential that was corrected to each member's first method, and were converged in every semilocal one, while any hybrid's values are single points. The steps lie only four to six rows apart, and wider terraces weren't tried. That, the slab's thinness and its k-mesh can each move a small value by a large part of itself. A barrier for hopping is the highest saddle on the lowest route that was found from the adatom's lowest site to a copy of it, less that site's energy. Against 5 measured barriers along steps, r²SCAN+rVV10's median error is 35% (0.27 eV), and against 10 measured Ehrlich–Schwoebel barriers it is 0.15 eV (120% of their mean size), with 0.68 eV the worst. PBEsol's are 39% and 136%, and RPBE's 30% and 98%. Always guessing the median measured value would err by 18% and 0.05 eV (44%), so both miss our marks. It was noticed afterwards that one measured descent probably counts from a trap at the step's brink. Counted so, r²SCAN+rVV10's median error falls to 0.10 eV (85%), which still misses. Real steps have kinks, at which descent can be easier."], "members": [{"member": "a B step (with a triangular microfacet) of Ir(111)", "note": "Its own record lists a doubt, and the adatom is only metastable on the surface.", "r²SCAN+rVV10": 1.037, "PBEsol": 1.062, "RPBE": 0.85}, {"member": "a close-packed step of Ir(100)", "note": "Its own record lists a doubt, and the adatom is only metastable on the surface.", "r²SCAN+rVV10": 1.285, "PBEsol": 1.254, "RPBE": 1.186}, {"member": "an A step (with a square microfacet) of Ir(111)", "r²SCAN+rVV10": 1.329, "PBEsol": 1.315, "RPBE": 1.251}], "agreement": {"margin": 0.02, "all methods": {"on_each_member's_sign": {"agree": 3, "disagree": 0}, "on_each_pair's_order": {"agree": 3, "disagree": 0}}, "PBEsol against r²SCAN+rVV10": {"on_each_member's_sign": {"agree": 3, "disagree": 0}, "on_each_pair's_order": {"agree": 3, "disagree": 0}, "mean_difference": -0.00667, "mean_absolute_difference_as_percent_of_the_mean_size": 1.9, "mean_absolute_difference_in_changes_between_members_as_percent_of_their_mean_size": 19.2}, "RPBE against r²SCAN+rVV10": {"on_each_member's_sign": {"agree": 3, "disagree": 0}, "on_each_pair's_order": {"agree": 3, "disagree": 0}, "mean_difference": -0.121, "mean_absolute_difference_as_percent_of_the_mean_size": 10.0, "mean_absolute_difference_in_changes_between_members_as_percent_of_their_mean_size": 37.3}}}, {"quantity": "Ehrlich–Schwoebel barrier, by a hop, in eV", "methods_and_checks": ["Plane-wave PAW in the DFT code. Sites and paths were searched on a learned potential that was corrected to each member's first method, and were converged in every semilocal one, while any hybrid's values are single points. The steps lie only four to six rows apart, and wider terraces weren't tried. That, the slab's thinness and its k-mesh can each move a small value by a large part of itself. An Ehrlich–Schwoebel barrier is the descent's saddle less that of the terrace's hop. Against 5 measured barriers along steps, r²SCAN+rVV10's median error is 35% (0.27 eV), and against 10 measured Ehrlich–Schwoebel barriers it is 0.15 eV (120% of their mean size), with 0.68 eV the worst. PBEsol's are 39% and 136%, and RPBE's 30% and 98%. Always guessing the median measured value would err by 18% and 0.05 eV (44%), so both miss our marks. It was noticed afterwards that one measured descent probably counts from a trap at the step's brink. Counted so, r²SCAN+rVV10's median error falls to 0.10 eV (85%), which still misses. Real steps have kinks, at which descent can be easier."], "members": [{"member": "a B step (with a triangular microfacet) of Ir(111)", "note": "Its own record lists a doubt, and the adatom is only metastable on the surface.", "r²SCAN+rVV10": 0.243, "PBEsol": 0.299, "RPBE": 0.229}, {"member": "a close-packed step of Ir(100)", "note": "Its own record lists a doubt, and the adatom is only metastable on the surface.", "r²SCAN+rVV10": 0.67, "PBEsol": 0.775, "RPBE": 0.586}, {"member": "an A step (with a square microfacet) of Ir(111)", "r²SCAN+rVV10": 0.356, "PBEsol": 0.425, "RPBE": 0.317}], "agreement": {"margin": 0.02, "all methods": {"on_each_member's_sign": {"agree": 3, "disagree": 0}, "on_each_pair's_order": {"agree": 3, "disagree": 0}}, "PBEsol against r²SCAN+rVV10": {"on_each_member's_sign": {"agree": 3, "disagree": 0}, "on_each_pair's_order": {"agree": 3, "disagree": 0}, "mean_difference": 0.0767, "mean_absolute_difference_as_percent_of_the_mean_size": 18.1, "mean_absolute_difference_in_changes_between_members_as_percent_of_their_mean_size": 11.5}, "RPBE against r²SCAN+rVV10": {"on_each_member's_sign": {"agree": 3, "disagree": 0}, "on_each_pair's_order": {"agree": 3, "disagree": 0}, "mean_difference": -0.0457, "mean_absolute_difference_as_percent_of_the_mean_size": 10.8, "mean_absolute_difference_in_changes_between_members_as_percent_of_their_mean_size": 16.4}}}, {"quantity": "Ehrlich–Schwoebel barrier, by exchange, in eV", "methods_and_checks": ["Plane-wave PAW in the DFT code. Sites and paths were searched on a learned potential that was corrected to each member's first method, and were converged in every semilocal one, while any hybrid's values are single points. The steps lie only four to six rows apart, and wider terraces weren't tried. That, the slab's thinness and its k-mesh can each move a small value by a large part of itself. An Ehrlich–Schwoebel barrier is the descent's saddle less that of the terrace's hop. Against 5 measured barriers along steps, r²SCAN+rVV10's median error is 35% (0.27 eV), and against 10 measured Ehrlich–Schwoebel barriers it is 0.15 eV (120% of their mean size), with 0.68 eV the worst. PBEsol's are 39% and 136%, and RPBE's 30% and 98%. Always guessing the median measured value would err by 18% and 0.05 eV (44%), so both miss our marks. It was noticed afterwards that one measured descent probably counts from a trap at the step's brink. Counted so, r²SCAN+rVV10's median error falls to 0.10 eV (85%), which still misses. Real steps have kinks, at which descent can be easier."], "members": [{"member": "a B step (with a triangular microfacet) of Ir(111)", "note": "Its own record lists a doubt, and the adatom is only metastable on the surface.", "r²SCAN+rVV10": 0.077, "PBEsol": 0.018, "RPBE": 0.04}, {"member": "a close-packed step of Ir(100)", "note": "Its own record lists a doubt, and the adatom is only metastable on the surface.", "r²SCAN+rVV10": -0.316, "PBEsol": -0.236, "RPBE": -0.319}, {"member": "an A step (with a square microfacet) of Ir(111)", "r²SCAN+rVV10": -0.207, "PBEsol": -0.205, "RPBE": -0.219}], "agreement": {"margin": 0.02, "all methods": {"on_each_member's_sign": {"agree": 2, "disagree": 0, "too_close_to_tell": 1}, "on_each_pair's_order": {"agree": 3, "disagree": 0}}, "PBEsol against r²SCAN+rVV10": {"on_each_member's_sign": {"agree": 2, "disagree": 0, "too_close_to_tell": 1}, "on_each_pair's_order": {"agree": 3, "disagree": 0}, "mean_difference": 0.00767, "mean_absolute_difference_as_percent_of_the_mean_size": 23.5, "mean_absolute_difference_in_changes_between_members_as_percent_of_their_mean_size": 35.4}, "RPBE against r²SCAN+rVV10": {"on_each_member's_sign": {"agree": 3, "disagree": 0}, "on_each_pair's_order": {"agree": 3, "disagree": 0}, "mean_difference": -0.0173, "mean_absolute_difference_as_percent_of_the_mean_size": 8.7, "mean_absolute_difference_in_changes_between_members_as_percent_of_their_mean_size": 8.7}}}, {"quantity": "energy at the step's foot, from the terrace, in eV", "methods_and_checks": ["Plane-wave PAW in the DFT code. Sites and paths were searched on a learned potential that was corrected to each member's first method, and were converged in every semilocal one, while any hybrid's values are single points. The steps lie only four to six rows apart, and wider terraces weren't tried. That, the slab's thinness and its k-mesh can each move a small value by a large part of itself. It is negative where the step's foot binds the adatom more strongly than the terrace does. It wasn't checked against measurements."], "members": [{"member": "a B step (with a triangular microfacet) of Ir(111)", "note": "Its own record lists a doubt, and the adatom is only metastable on the surface.", "r²SCAN+rVV10": -1.123, "PBEsol": -1.129, "RPBE": -0.846}, {"member": "a close-packed step of Ir(100)", "note": "Its own record lists a doubt, and the adatom is only metastable on the surface.", "r²SCAN+rVV10": -0.301, "PBEsol": -0.333, "RPBE": -0.209}, {"member": "an A step (with a square microfacet) of Ir(111)", "r²SCAN+rVV10": -1.712, "PBEsol": -1.692, "RPBE": -1.426}], "agreement": {"margin": 0.02, "all methods": {"on_each_member's_sign": {"agree": 3, "disagree": 0}, "on_each_pair's_order": {"agree": 3, "disagree": 0}}, "PBEsol against r²SCAN+rVV10": {"on_each_member's_sign": {"agree": 3, "disagree": 0}, "on_each_pair's_order": {"agree": 3, "disagree": 0}, "mean_difference": -0.006, "mean_absolute_difference_as_percent_of_the_mean_size": 1.8, "mean_absolute_difference_in_changes_between_members_as_percent_of_their_mean_size": 3.7}, "RPBE against r²SCAN+rVV10": {"on_each_member's_sign": {"agree": 3, "disagree": 0}, "on_each_pair's_order": {"agree": 3, "disagree": 0}, "mean_difference": 0.218, "mean_absolute_difference_as_percent_of_the_mean_size": 20.9, "mean_absolute_difference_in_changes_between_members_as_percent_of_their_mean_size": 13.7}}}, {"quantity": "adsorption energy at the step's foot, in eV", "methods_and_checks": ["Plane-wave PAW in the DFT code. Sites and paths were searched on a learned potential that was corrected to each member's first method, and were converged in every semilocal one, while any hybrid's values are single points. The steps lie only four to six rows apart, and wider terraces weren't tried. That, the slab's thinness and its k-mesh can each move a small value by a large part of itself. An adsorption energy is from the clean slab and the free atom, and is negative where the atom binds. Against 26 measured adsorption energies of metal atoms, nearly all on metals, r²SCAN+rVV10's median error is 26% (0.53 eV; always guessing the measured median gives 15%), and it binds too strongly in 21. That misses our mark of 10%."], "members": [{"member": "a B step (with a triangular microfacet) of Ir(111)", "note": "Its own record lists a doubt, and the adatom is only metastable on the surface.", "r²SCAN+rVV10": -7.849, "PBEsol": -8.62, "RPBE": -7.07}, {"member": "a close-packed step of Ir(100)", "note": "Its own record lists a doubt, and the adatom is only metastable on the surface.", "r²SCAN+rVV10": -8.456, "PBEsol": -9.178, "RPBE": -7.643}, {"member": "an A step (with a square microfacet) of Ir(111)", "r²SCAN+rVV10": -8.473, "PBEsol": -9.181, "RPBE": -7.657}], "agreement": {"margin": 0.02, "all methods": {"on_each_member's_sign": {"agree": 3, "disagree": 0}, "on_each_pair's_order": {"agree": 2, "disagree": 0, "too_close_to_tell": 1}}, "PBEsol against r²SCAN+rVV10": {"on_each_member's_sign": {"agree": 3, "disagree": 0}, "on_each_pair's_order": {"agree": 2, "disagree": 0, "too_close_to_tell": 1}, "mean_difference": -0.734, "mean_absolute_difference_as_percent_of_the_mean_size": 8.9, "mean_absolute_difference_in_changes_between_members_as_percent_of_their_mean_size": 10.1}, "RPBE against r²SCAN+rVV10": {"on_each_member's_sign": {"agree": 3, "disagree": 0}, "on_each_pair's_order": {"agree": 2, "disagree": 0, "too_close_to_tell": 1}, "mean_difference": 0.803, "mean_absolute_difference_as_percent_of_the_mean_size": 9.7, "mean_absolute_difference_in_changes_between_members_as_percent_of_their_mean_size": 5.9}}}]}